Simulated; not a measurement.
{"formula": "V6O11F", "space_group": "P1", "property": "relaxed structure and formation energy", "method": {"name": "r²SCAN+U (U = 1 eV on V)", "program": "dft", "known_error": "On oxides and halides with a U in our tests, it missed measured formation enthalpies by 0.03 eV per atom and volumes by 1% on average. Its competing phases and elements may have used any of our builds. Put on one zero, their energies agreed within 0.13 meV per atom in nine of ten, but about one magnetic run in fifty ended in another state."}, "notes": ["A learned potential took the relaxation's first steps, and DFT finished it. No distortion of lower symmetry was looked for, except any that an order of spins or orbitals brings, so the crystal may be unstable against one.", "The hull is built from a list of measured and predicted phases of these elements, in the same method. Most of those were relaxed by a learned potential and then loosely by DFT, which in a few left the potential's cell as it was.", "The energies of the metals with a U, and of O₂, F₂ and Cl₂, each have a shift that is fitted to measured formation enthalpies.", "In our tests on fluorides of Cr and Co, the method favoured the metal's higher valence by about 0.2 eV per metal atom, which bears on the energy above the hull.", "A label such as V1 counts that element's sites, in the structure's order.", "The formation energy is relative to V's fitted energy, O₂'s fitted energy and F₂'s fitted energy.", "In our tests on oxides, the gap in r²SCAN with a U missed measured ones by 0.5 eV on average, and was about as often too wide as too narrow.", "r²SCAN+U can choose the wrong magnetic order, or give one to a crystal that really has none."], "caution": "Some of these results are doubtful; see the notes after them.", "structure": {"cell": {"a": 4.498, "b": 5.392, "c": 7.488, "alpha": 86.65, "beta": 88.87, "gamma": 88.62}, "sites": [["V", "1a", 0, 0, 0], ["V", "1a", 0.0399, 0.6942, 0.3515], ["V", "1a", 0.0587, 0.3705, 0.6888], ["V", "1a", 0.5145, 0.191, 0.3235], ["V", "1a", 0.5199, 0.8444, 0.6759], ["V", "1a", 0.5252, 0.5064, 0.025], ["O", "1a", 0.2267, 0.7171, 0.1027], ["O", "1a", 0.2293, 0.3707, 0.448], ["O", "1a", 0.2124, 0.0518, 0.7769], ["O", "1a", 0.317, 0.2164, 0.1085], ["O", "1a", 0.3196, 0.8753, 0.4381], ["O", "1a", 0.3254, 0.5494, 0.7788], ["O", "1a", 0.7247, 0.8179, 0.9143], ["O", "1a", 0.7273, 0.4779, 0.2417], ["O", "1a", 0.8167, 0.9783, 0.2506], ["O", "1a", 0.8283, 0.6403, 0.5734], ["O", "1a", 0.8161, 0.3203, 0.9043], ["F", "1a", 0.7237, 0.1499, 0.5741]], "relaxed_in": "r²SCAN+U (U = 1 eV on V)", "before_relaxation": {"source": "a calculated one from the Alexandria database", "space_group": "P1", "cell": {"a": 4.61, "b": 5.525, "c": 7.529, "alpha": 85.73, "beta": 89.1, "gamma": 89}, "sites": [["V", "1a", 0, 0, 0], ["V", "1a", 0.0045, 0.6822, 0.3426], ["V", "1a", 0.0424, 0.3694, 0.6843], ["V", "1a", 0.4957, 0.1794, 0.3217], ["V", "1a", 0.5029, 0.8428, 0.6719], ["V", "1a", 0.5259, 0.5228, 0.0175], ["O", "1a", 0.2103, 0.7208, 0.1142], ["O", "1a", 0.212, 0.3799, 0.4566], ["O", "1a", 0.2336, 0.058, 0.7759], ["O", "1a", 0.314, 0.2095, 0.1181], ["O", "1a", 0.3209, 0.8834, 0.4429], ["O", "1a", 0.3277, 0.5628, 0.7805], ["O", "1a", 0.7218, 0.8247, 0.9086], ["O", "1a", 0.724, 0.4782, 0.2543], ["O", "1a", 0.8204, 0.9795, 0.242], ["O", "1a", 0.8218, 0.6605, 0.5845], ["O", "1a", 0.8319, 0.3186, 0.8987], ["F", "1a", 0.7134, 0.154, 0.5691]]}}, "values": {"formation_energy_eV_per_atom": -2.53, "energy_above_hull_meV_per_atom": 7, "band_gap_eV": 0.38, "density_g_per_cm3": 4.59, "volume_Å3_per_atom": 10.07, "magnetic_order": "antiferromagnetic", "kind_of_order_is_decided_in_this_method": false, "net_moment_μB_per_formula_unit": 0.0, "dimensions_of_bonding": 3, "is_polar": true, "nearest_neighbours_Å": {"V–O": 1.73, "V–F": 2.01}, "neighbours": {"V1, V2 and V6": "6 O at 1.75 to 2.07 Å [VO₆ octahedron, uneven bonds, angles 78 to 100°]", "V3 and V4": "5 O at 1.73 to 2.07 Å and 1 F at 2.11 to 2.16 Å [VO₅F octahedron, uneven bonds, angles 78 to 99°]", "V5": "5 O at 1.93 to 2.02 Å and 1 F at 2.01 Å [VO₅F octahedron, angles 82 to 99°]", "O1, O2, O3, O4, O8, O9, O10 and O11": "3 V at 1.85 to 2.07 Å", "O5 and O7": "3 V (1 at 1.75 to 1.77 and 2 at 2.01 to 2.07 Å)", "O6": "3 V (1 at 1.73, 1 at 1.95 and 1 at 2.07 Å)", "F": "3 V (1 at 2.01, 1 at 2.11 and 1 at 2.16 Å)"}, "shortest_distances_of_other_pairs_Å": {"V–V": 2.73}, "lowest_mixture_of_other_formulas": [{"formula": "VO2", "space_group": "P2_1/c", "share_of_atoms": 0.5, "formation_energy_eV_per_atom": -2.465, "structure_is_from": "our own calculations"}, {"formula": "V3O5F", "space_group": "Pmn2_1", "share_of_atoms": 0.5, "formation_energy_eV_per_atom": -2.609, "structure_is_from": "the Materials Project"}], "energy_above_that_mixture_meV_per_atom": 7}, "notes_on_the_results": {"notes": ["The lowest orders lie so close that the rougher and the final runs rank them differently, so the kind of order isn't decided.", "Through their 6 O, V1, V2 and V6 each share edges with 2 V, and corners with 8 V (V–O–V 123 to 137°). Through their 5 O and 1 F, V3 to V5 each share edges with 2 V, and corners with 8 V (V–O/F–V 123 to 138°).", "Another structure of this formula, one from the Materials Project in space group Cm, lies 4 meV per atom above the crystal, which counts as a tie, and has nearly the same volume.", "Occupations of the d shells' natural orbitals, out of 1 for each spin, with U = 1 eV on V: V1, majority 0.97, 0.37, 0.30, 0.29, 0.22 and minority 0.30, 0.27, 0.17, 0.16, 0.08; V2, majority 0.97, 0.37, 0.31, 0.29, 0.22 and minority 0.30, 0.27, 0.17, 0.16, 0.08; V3, majority 0.96, 0.35, 0.30, 0.29, 0.25 and minority 0.28 × 2, 0.18, 0.17, 0.09; V4, majority 0.97, 0.36, 0.28, 0.26, 0.24 and minority 0.31, 0.26, 0.19, 0.17, 0.11. Other sites are left out.", "The electrons with a U may settle in several states, and this is the lowest that a search found in this cell.", "Whether the band gap is direct is left open, since the calculated cell, of 36 atoms, is nearly 6 copies of a smaller one, whose bands it folds together."]}, "run_times": {"relaxation_and_ground_state": ["The learned potential PET-OMat, first guess at the structure, which DFT may not use (18 atoms): 10 s on 4 vCPUs (Intel Xeon).", "r²SCAN+U single point, 32 runs: from 7 s (36 atoms, 18 k-points, spin-polarised, light settings) to 76 s (36 atoms, 112 k-points, spin-polarised) on 16 vCPUs (AMD EPYC), summing to 18 min.", "r²SCAN+U search for the lowest filling of the orbitals (18 atoms, 18 k-points, spin-polarised, light settings): 1.7 min on 4 vCPUs (AMD EPYC).", "r²SCAN+U search for the lowest filling of the orbitals (36 atoms, 12 k-points, spin-polarised, light settings): 25 s on 16 vCPUs (AMD EPYC).", "r²SCAN+U relaxation, 7 runs (spin-polarised): from 49 s (18 atoms, 224 k-points, 2 steps) to 4.6 min (36 atoms, 60 k-points, 14 steps) on 16 vCPUs (AMD EPYC), summing to 16 min.", "r²SCAN+U single point, 29 runs (spin-polarised): from 32 s (36 atoms, 18 k-points, light settings) to 2.5 min (36 atoms, 112 k-points) on 16 vCPUs (AMD EPYC), summing to 32 min.", "r²SCAN+U single point with band energies, 2 runs (36 atoms, 112 k-points, spin-polarised): 86 s (bands at 66 k-points) and 3.1 min (bands at 187 k-points) on 16 vCPUs (AMD EPYC).", "Together these used 19 vCPU-hours."]}}